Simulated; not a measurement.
{"material": "amorphous Si₅₉Li₃₀B₁₁ oxide", "nominal_atomic_percent": {"B": 4.41, "Li": 12.02, "O": 59.92, "Si": 23.65}, "how_its_cells_were_made": "The learned potential PET-MAD-S 1.6 cooled 6 melts of about 98 atoms (starting temperature 4000 to 4400 K) at 110 to 120 K/ps, with its pressure corrected to DFT's, to 45% of their starting temperature, and then to 300 K in a few ps. VASP, in r²SCAN+rVV10 without spin, then relaxed each glass's atoms and volume at 0 K. Springs kept the hot anions from pairing. So fast a quench leaves more disorder than a real glass has, and the composition may really crystallise or unmix.", "caution": "Some of these results are doubtful; see the notes after them.", "cells": 6, "density": {"method": "The volume that VASP's r²SCAN+rVV10 gave after the learned potential's quench.", "known_error": "It was 4% from the measured density (root mean square) in 45 oxide glasses and dense films.", "g_per_cm3": 2.36}, "thermal_conductivity": {"method": "Calculated by the harmonic theory of Allen and Feldman, in r²SCAN+rVV10 without spin, by our plane-wave PAW DFT code. That relaxed each cell's atoms again at its volume, to 0.003 eV/Å, and found its force constants by perturbation theory, at 500 eV and Γ. They were interpolated to 4×4×4 wavevectors, with the long-ranged forces of the Born charges. A mode's diffusivity sums its couplings to the others by the heat flux, and we gave that sum's delta function a Gaussian's standard deviation of 1.5 meV, which is four spacings of the lower half of the modes. The modes have Bose–Einstein statistics, and the structure is frozen at every temperature. Anharmonicity, the long free paths of sound waves, any electrons' heat and a film's interfaces are left out.", "known_error": "It usually reads low, and it failed its check on films. For about 55 bulk oxide glasses at room temperature, it gave a median 0.8 of the measured value, and 0.65 to 1.1 for eight in ten. About a quarter of those were measured as diffusivities, which we multiplied by our own heat capacities. For 19 oxide and nitride films the median was 0.8 too, but that range was 0.5 to 1.6, and it predicted the changes between one laboratory's films no better than assuming none. In–Zn and In–Ga–Zn oxides read 0.45 to 0.75, and no oxide of Hf or Zr could be checked. Other temperatures are nearly unchecked, and the cold values can be much lower still, as Si₃N₄'s was at 100 K.", "numerical_tests": "In tests on three to fourteen oxide cells each, other k-points, a higher cutoff or HSE06 moved the value at 300 K by under 2%. Twice the atoms moved Al₂O₃'s by 2%, and SiO₂'s by −1 ± 8%. VASP's force constants, with our own sum, agreed within 3% in two cells.", "at_300_k_w_per_m_k": 0.985, "its_standard_error_over_the_cells": 0.02, "by_cell_at_300_k_w_per_m_k": {"1": 1.06, "2": 0.965, "3": 0.924, "4": 1.01, "5": 1.0, "6": 0.957}, "thermal_diffusivity_at_300_k_mm2_per_s": 0.481, "by_temperature_w_per_m_k": {"100 K": 0.472, "150 K": 0.67, "200 K": 0.81, "250 K": 0.91, "300 K": 0.985, "400 K": 1.09, "500 K": 1.15, "600 K": 1.19}}, "minimum_thermal_conductivity": {"method": "Cahill and Pohl's formula, for comparison, with the speeds of sound from Voigt's averages of VASP's r²SCAN+rVV10 elastic constants. For those a learned potential proposed how the ions follow a strain.", "known_error": "For about 75 oxides and nitrides, the value at 300 K was a median 1.0 times the measured one, and 0.7 to 1.6 for eight in ten. Such cells' Young's moduli average about a fifth under the measured ones, so the speeds are probably a tenth low.", "longitudinal_and_transverse_speeds_km_per_s": [5.81, 3.46], "at_300_k_w_per_m_k": 1.1, "at_high_temperature_w_per_m_k": 1.3}, "thermodynamics": {"method": "Our harmonic sums over the same r²SCAN+rVV10 modes of our DFT code, at constant volume.", "known_error": "They weren't checked against measurements. They leave out anharmonicity, expansion, the glass transition and the configurational entropy.", "heat_capacity_j_per_g_k": {"100 K": 0.306, "150 K": 0.487, "200 K": 0.638, "250 K": 0.763, "300 K": 0.866, "400 K": 1.02, "500 K": 1.12, "600 K": 1.2}, "vibrational_entropy_at_300_k_j_per_k_and_mole_of_atoms": 14.4, "zero_point_energy_mev_per_atom": 101.0}, "vibrations": {"method": "Our sums over the same harmonic r²SCAN+rVV10 modes and Allen–Feldman diffusivities of our DFT code, with the cells pooled. A participation ratio is 1 where all atoms share a mode's energy equally.", "known_error": "They weren't checked against measurements. In four cells of various glasses, VASP's wavenumbers agreed within about 5 cm⁻¹ (root mean square). So small a cell describes the lowest band poorly, and overstates a localised mode's participation ratio.", "columns": ["per cent of the modes", "their mean diffusivity in mm²/s", "per cent of the conductivity at 300 K", "their mean participation ratio at Γ", "per cent of the infrared intensity at Γ, by the Born charges of every cell"], "by_wavenumber_per_cm": {"0 to 100": [5.5, 0.872, 16.1, 0.46, 0.2], "100 to 200": [12.4, 0.672, 27.2, 0.45, 1.2], "200 to 300": [12.5, 0.53, 20.1, 0.42, 2.4], "300 to 400": [13.2, 0.44, 15.8, 0.44, 5.8], "400 to 500": [12.3, 0.359, 10.5, 0.45, 10.9], "500 to 600": [7.1, 0.254, 3.6, 0.33, 4.6], "600 to 700": [5.8, 0.256, 2.4, 0.26, 3.3], "700 to 800": [5.7, 0.261, 1.9, 0.26, 4.3], "800 to 900": [4.3, 0.127, 0.6, 0.17, 5.3], "900 to 1000": [4.4, 0.103, 0.3, 0.12, 16.0], "1000 to 1100": [7.5, 0.182, 0.8, 0.19, 24.8], "1100 to 1200": [6.0, 0.246, 0.6, 0.18, 11.7], "1200 to 1300": [1.5, 0.205, 0.1, 0.07, 3.4], "1300 to 1400": [0.4, 0.049, 0.0, 0.03, 1.5], "1400 to 1500": [0.9, 0.08, 0.0, 0.03, 3.4], "1500 to 1600": [0.2, 0.026, 0.0, 0.02, 0.7], "2000 to 2100": [0.1, 0.013, 0.0, 0.02, 0.5]}}, "dielectric_response": {"method": "Perturbation theory in r²SCAN+rVV10 by our DFT code, on a shifted 2×2×2 mesh, with the ions' part from the harmonic modes at Γ. One soft mode can dominate that part in a cell, so these are medians over every cell.", "known_error": "These weren't themselves checked against measurements. In 356 oxide cells both constants were a median 2% above those of a method in VASP, whose static constant erred by about 25% against measured oxides. That one was 1.6 to 1.8 times too high for five of nine films with much La or Zr, and only 0.4 to 0.6 of the four highest measured constants, those of Nb₂O₅, SrTa₂O₆, LaLuO₃ and a bismuth borate.", "electronic_dielectric_constant": 2.34, "static_dielectric_constant": 5.6, "mean_born_charges_e": {"B": 2.18, "Li": 1.06, "O": -1.63, "Si": 3.19}}, "notes_on_the_results": {"caution": ["In these cells, as last relaxed in r²SCAN+rVV10 by our DFT code, boron has only two neighbours within 2 Å at 2 of 26 sites. The learned potential's fast quench often leaves such atoms, which a real glass needn't have. In r²SCAN+rVV10, cells with them typically have a harmonic mode at 1,800 to 2,100 cm⁻¹, which cells without them lack."]}, "run_times": ["r²SCAN+rVV10 relaxation, perturbation theory with a field and Allen–Feldman sums in our DFT code, 6 runs (97 to 100 atoms): 257 to 376 s each on 16 vCPUs (AMD EPYC)."]}